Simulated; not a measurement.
{"formula": "BaAg2NpBr8", "space_group": "P-1", "property": "magnetic ground state among collinear orders", "method": {"name": "r²SCAN+U (U = 1 eV on Np)", "program": "dft", "known_error": "Our tests don't give its error for the magnetic order of a compound of Np or Pu, and it can choose the wrong order, or give one to a crystal that really has none."}, "notes": ["The moments are spins alone, and a site's is that within a sphere whose radius is about 0.4 of its atom's shortest bond.", "A label such as Br2 counts that element's sites, in the structure's order.", "The values with spin–orbit coupling rest on a further run, with no atom moved and the spins started along c. All the others leave it out. A small change in an actinide's spin doesn't show that the coupling matters little.", "The moments on neptunium are the spins alone, without the orbital moment, which opposes the spin and is usually as large or larger. The real moments on neptunium, and their order, may be quite different, or they may vanish."], "caution": "Some of these results are doubtful; see the notes after them.", "values": {"magnetic_order": "ferromagnetic", "kind_of_order_is_decided_in_this_method": false, "net_moment_μB_per_formula_unit": 3.0, "magnetisation_T": 0.083, "site_moments_μB": {"Np": 3.0, "Br2": -0.03, "Br3": -0.04}, "with_spin_orbit": {"sizes_of_spin_moments_μB": {"Np": 2.85}, "net_spin_moment_μB_per_formula_unit": 2.88}, "without_it_on_the_same_k_points": {"sizes_of_spin_moments_μB": {"Np": 3.0}, "net_spin_moment_μB_per_formula_unit": 3.0}, "list_of_orders": [{"order": "spins opposed in all of the Np–Np pairs at 6.81 Å, none at 7.21 Å and all at 9.35 Å", "energy_meV_per_magnetic_atom": -0.8}, {"order": "spins opposed in all of the Np–Np pairs at 6.81 Å, all at 7.21 Å and all at 9.35 Å", "energy_meV_per_magnetic_atom": -0.7}, {"order": "spins opposed in all of the Np–Np pairs at 6.81 Å, none at 7.21 Å and none at 9.35 Å", "energy_meV_per_magnetic_atom": -0.7}, {"order": "spins opposed in none of the Np–Np pairs at 6.81 Å, all at 7.21 Å and all at 9.35 Å", "energy_meV_per_magnetic_atom": -0.6}, {"order": "parallel spins", "energy_meV_per_magnetic_atom": 0}]}, "structure": {"cell": {"a": 6.806, "b": 7.212, "c": 9.354, "alpha": 69.68, "beta": 90.07, "gamma": 79.57}, "sites": [["Ag", "2i", 0.5094, 0.3108, 0.1914], ["Ba", "1a", 0, 0, 0], ["Np", "1b", 0, 0, 0.5], ["Br", "2i", 0.0884, 0.2665, 0.2149], ["Br", "2i", 0.1324, 0.2208, 0.6568], ["Br", "2i", 0.3735, 0.7628, 0.5249], ["Br", "2i", 0.4425, 0.7338, 0.0735]], "relaxed_in": "r²SCAN+U (U = 1 eV on Np)", "starting_structure": "a calculated one from the Alexandria database"}, "ground_state": {"method": "r²SCAN+U", "program": "dft", "energy_above_hull_meV_per_atom": 39}, "notes_on_the_results": {"notes": ["By their coarse meshes of k-points, the list's energies can be several meV off.", "The lowest orders that were compared lie within 1 meV per magnetic atom of each other, so in this method the crystal would order only below about 10 K, if at all, unless other pairs of spins couple more strongly.", "The magnetic order is undecided, since the lowest states are too close to rank with confidence. One of them has opposed spins and no net moment, and the values are for another.", "No state is clearly lower than this one, of those found from nine collinear starts. The list's distances and energies, per Np, are from rougher runs with fewer k-points, on the structure relaxed from parallel spins. With the full k-points, and relaxed only where that promised a gain, the best other state lies 0.2 meV per Np lower. That is so slight that parallel spins are shown by convention. The list leaves out further states, from −0.6 up.", "The electrons with a U may settle in several states, and this is the lowest that a search found in this cell."]}}